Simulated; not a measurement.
{"fragment": "Ni(CH2CHCH2)Cp", "formula": "NiC8H10", "covered_by": "I*, 3 in the cell, or 3.2 a nm²", "abbreviations": {"Cp": "cyclopentadienyl, C5H5"}, "face": "NiAl(110)", "about": "Part of a network of reactions for the thermal atomic layer deposition of NiAl on itself. The slab was cut from the crystal at rev-vdW-DF2's lattice (a = 2.881 Å), and is 6.2 Å thick, with its lowest 50% of atoms held and Al and Ni outermost. In rev-vdW-DF2 it had the lowest surface energy of 8 endings of 5 low-index faces that aren't polar, each in its smallest cell, at chemical potentials midway between those of the film's equilibria with its two neighbouring solids. In rev-vdW-DF2's tests of this slab with Cl, CO and an adatom, a finer k-mesh than the energies' moved an energy of adsorption by up to 0.02 eV (1.2%), a wider cell (where the site was the same) by 0.01 eV (1.1%), and more held layers by 0.04 eV (2.9%), where the percentages are of those energies' mean size.", "method": "Plane-wave PAW DFT in our DFT code. rev-vdW-DF2 made the structures and vibrations, from starts that learned potentials proposed, and r²SCAN+rVV10, optB88-vdW and RPBE are single points on those structures. optB88-vdW is close kin to rev-vdW-DF2, so their agreement shows little. RPBE has no dispersion, so it binds large fragments too weakly, to the slab and to each other. A star marks what is adsorbed. Energies are electronic, with no zero-point energy unless they say so. PET-MAD ran with D3 dispersion. The slab is Al32Ni32, with its lowest 32 atoms held, in a cell of 0.94 nm² by 27.5 Å, with a dipole correction. Its k-mesh is 2×2 shifted for structures and 3×3 for energies, which are extrapolated from a Gaussian smearing of 0.2 eV. Each energy had a search for lower electronic states. rev-vdW-DF2's also tested for a magnet, and the other methods have spin only where it found one. In a bond or a structure the slab's atoms are marked (s) and the layer's (l), and z is from the slab's highest atom under the layer alone. Atoms count as bonded within 1.22 times the sum of their covalent radii plus 0.1 Å, and hollows of different stacking aren't told apart. Wavenumbers are with the slab held still, so by the reduced mass the stretch of a bond to one of its atoms is too low, by up to about half where that atom is much the lighter. The layer is held still too, so the stretch of a heavy atom's bond to one of its light atoms can be several times too low. The layer's copies are spectators, and whatever the equation names is added to them. Every structure has that same count, which stay whole on the slab but are arranged anew, and its energy is taken against the layer alone, as its own search arranged it, which needn't be the lowest way. What is added can squeeze the spectators into the rest of a small cell, which can cost more than on a wide face at this coverage. Only a metal atom that is added, bare or in a complex, may bond to spectators, and not if one of its ligands is their like. Any other bond to one counts as another species, and so as another step. Whether such a layer would form, or last at a process's temperature, isn't tested here.", "the_layer_alone_in_rev-vdW-DF2": {"copies_by_their_bonds": {"I to 2 Al and 2 Ni": 3}}, "known_errors": ["Against 9 binding energies of H, O and small molecules on Ru, Rh and Ir, derived from measurements, the mean absolute error was 0.33 eV (29% of the mean size) in rev-vdW-DF2, 0.49 (43%) in r²SCAN+rVV10, 0.33 (29%) in optB88-vdW and 0.29 (25%) in RPBE. In rev-vdW-DF2, all of them were too strong. RPBE's error is mostly that of NH₃ and two alkanes, which it binds too weakly or not at all. In rev-vdW-DF2, 7 differences between them of over 0.2 eV (0.61 on average) were 25% off, and 100% had the right sign. So rev-vdW-DF2 missed our pass mark (0.2 eV and 25%, with differences under 50% off and 85% right in sign). Trends between faces are barely tested. No measured case had a halogen, a precursor or a large ligand, or was on Mo or a compound.", "In all 26 whole reactions that were checked against tabulated enthalpies (of metal halides, carbonyls and RuO₄), all four methods put the way from the gaseous precursor to the film too far uphill, by a mean 1.6 to 1.9 eV a molecule (47% to 57% of the mean size). Their spread doesn't show this error, and how it's shared among the steps is unknown.", "That check is of clean faces. Among spectators only two values were checked, water's binding among O on Ru and CO's barrier to burning among O on Rh (with 0.44 of a layer, against the measured 0.5), and the mean absolute error was 0.18 eV (20% of the mean size) in rev-vdW-DF2, 0.33 (37%) in r²SCAN+rVV10, 0.18 (21%) in optB88-vdW and 0.27 (30%) in RPBE. These are too few for a pass.", "A lower arrangement may exist. A fragment that is no step's reactant has seldom had such a start.", "Of 161 random states and tops on covered faces, a search twice as long from another seed found one lower by over 0.1 eV for 29 (18%), by 1.12 eV at most, and only a higher one for 25. It found one for 1 of the 2 that had none.", "In 14 random cases with no spin in the narrower cells, VASP's r²SCAN+rVV10 gave the saddles' heights over their two ends within 0.008 eV of this program's on average (1.0% of their mean size), and 0.04 eV at worst."], "search": "The learned potential PET-MAD relaxed 56 starts, and then 32 changes to the lowest. The starts brought the free molecule down onto the layer or into a hole in it, or took its poses from the clean face, so a lower form may lie behind a barrier. Another learned potential relaxed the lowest again. DFT relaxed 5 of the proposed structures.", "reaction": "Ni(CH2CHCH2)Cp(g) → Ni(CH2CHCH2)(Cp)*", "its_energy_eV": {"covered": {"rev-vdW-DF2": -0.68, "r²SCAN+rVV10": -0.7, "optB88-vdW": -0.85, "RPBE": 0.34, "range": "1.19 eV, 185% of their mean size (0.17 eV without RPBE)", "signs": "differ, but only by RPBE's"}, "clean": {"rev-vdW-DF2": -0.6, "r²SCAN+rVV10": -0.67, "optB88-vdW": -0.69, "RPBE": 0.18}}, "rise_from_the_clean_face_eV": {"rev-vdW-DF2": -0.08, "r²SCAN+rVV10": -0.03, "optB88-vdW": -0.15, "RPBE": 0.16, "range": "0.31 eV, 295% of their mean size (0.12 eV without RPBE)", "signs": "differ, but only by RPBE's"}, "in_rev-vdW-DF2": {"bonded": "no bond to the slab", "bonded_on_the_clean_face": "no bond to the slab", "bonds_to_the_slab_Å": "none, and the nearest contact is 3.04 Å", "own_bonds_Å": {"Ni1–C2": 2.0, "Ni1–C5": 1.93, "C2–C5": 1.42, "Ni1–C7": 1.99, "C5–C7": 1.42, "Ni1–C10": 2.11, "Ni1–C12": 2.07, "C10–C12": 1.43, "Ni1–C14": 2.15, "C12–C14": 1.44, "Ni1–C16": 2.15, "C14–C16": 1.41, "Ni1–C18": 2.07, "C10–C18": 1.43, "C16–C18": 1.44}, "bader_charge_e": 0.01, "bader_charges_e": {"Ni1": 0.56, "C2": -0.13, "C5": -0.07, "C7": -0.12, "C10": -0.15, "C12": -0.12, "C14": -0.11, "C16": -0.1, "C18": -0.12}, "work_function_eV": {"the_layer_alone": 4.39, "with_it": 3.94}, "wavenumbers_cm-1": "21 31 41 48 52 59 78 138 152 270 310 327 369 412 459 551 565 574 706 741 758 781 814 822 823 871 877 891 898 900 922 977 995 1006 1032 1038 1102 1171 1205 1234 1319 1332 1371 1385 1415 1455 1466 3016 3018 3054 3106 3108 3120 3121 3133 3133 3143", "to_the_nearest_spectators_Å": ["H15–I(l) 3.18", "H17–I(l) 3.24", "H19–I(l) 3.86"], "structure_Å": "Ni1 0.00 0.00 4.91; C2 -1.06 -0.64 6.47; H3 -1.89 0.07 6.58; H4 -1.34 -1.70 6.52; C5 0.26 -0.25 6.80; H6 1.02 -0.99 7.09; C7 0.62 1.08 6.47; H8 1.66 1.39 6.51; H9 -0.11 1.89 6.58; C10 -0.75 0.71 3.07; H11 -1.53 1.46 3.02; C12 0.66 0.95 3.20; H13 1.14 1.93 3.18; C14 1.34 -0.31 3.26; H15 2.42 -0.45 3.34; C16 0.36 -1.33 3.27; H17 0.54 -2.40 3.34; C18 -0.93 -0.70 3.20; H19 -1.89 -1.22 3.20; I(l) 5.32 0.09 2.15; I(l) 2.31 -4.84 2.15; I(l) -2.71 -4.85 2.15"}, "run_times": ["a search for a fragment's layers with the learned potential PET-MAD (74 atoms): 964 s on 16 vCPUs (AMD EPYC).", "anneals by molecular dynamics, and relaxations with a learned potential, and not DFT (67 atoms): 43 s on one shared H100.", "relaxations with a learned potential, and not DFT, 2 runs (67 to 86 atoms): 1 to 4 s each on one shared H100.", "rev-vdW-DF2 relaxation of a slab in our DFT code, 9 runs (67 to 86 atoms): 32 to 1,126 s each on 16 vCPUs (AMD EPYC, Intel Xeon).", "rev-vdW-DF2 single point on a slab in our DFT code, with a search for lower electronic states, 4 runs (67 to 86 atoms): 17 to 262 s each on 16 vCPUs (AMD EPYC).", "a search for a fragment's poses with the learned potential PET-MAD (83 atoms): 592 s on 16 vCPUs (AMD EPYC).", "a search for a fragment's poses among spectators with the learned potential PET-MAD (86 atoms): 198 s on 16 vCPUs (AMD EPYC).", "r²SCAN+rVV10 single point on a slab in our DFT code, with a search for lower electronic states, 2 runs (67 to 86 atoms): 114 to 389 s each on 16 vCPUs (AMD EPYC, Intel Xeon).", "optB88-vdW single point on a slab in our DFT code, with a search for lower electronic states, 2 runs (67 to 86 atoms): 27 to 88 s each on 16 vCPUs (AMD EPYC, Intel Xeon).", "RPBE single point on a slab in our DFT code, with a search for lower electronic states, 2 runs (67 to 86 atoms): 39 to 69 s each on 16 vCPUs (AMD EPYC, Intel Xeon).", "rev-vdW-DF2 force constants of an adsorbate by finite differences in our DFT code, 4 runs (86 atoms): 329 to 695 s each on 16 vCPUs (AMD EPYC, Intel Xeon)."]}